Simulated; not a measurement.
{"formula": "YNp2O6", "space_group": "P-1", "property": "Bader charges", "method": {"name": "r²SCAN+U (U = 1 eV on Np), with Bader's analysis of the density", "program": "our DFT code", "known_error": "In our tests on over 100 crystals, our DFT code's and VASP's mean charges of an element differed by 0.01 e in the median, and by about 0.3 e at most, in perchlorates, where our DFT code's match a calculation with all the electrons."}, "notes": ["Sites are numbered by element in the order of the structure's list, and are given only where an element's atoms differ by 0.05 e or more.", "A Bader charge is not an oxidation state: in a salt it's usually smaller, and in an alloy it also counts how the atoms share the space.", "Our own script averages the atoms' charges, and gives any maximum of the density on a bond between two like atoms of a non-metal or metalloid to those atoms.", "The values leave out spin–orbit coupling.", "The remaining notes are on the crystal's structure and ground state.", "The ground state's moments on neptunium are the spins alone, without the orbital moments that spin–orbit coupling brings. The real moments on neptunium, and their order, may be quite different, or they may vanish.", "With spin–orbit coupling a gap in r²SCAN+U is usually too narrow, so it needn't be nearer the real one than the gap without.", "r²SCAN+U can choose the wrong magnetic order, or give one to a crystal that really has none.", "With a U, an order of the f orbitals can distort a crystal far more than it really does."], "structure": {"cell": {"a": 3.87, "b": 6.711, "c": 9.018, "alpha": 90.31, "beta": 90.72, "gamma": 91.06}, "sites": [["Y", "1a", 0, 0, 0], ["Y", "1e", 0.5, 0.5, 0], ["Np", "2i", 0.0043, 0.3313, 0.6684], ["Np", "2i", 0.4952, 0.8354, 0.6711], ["O", "2i", 0.0148, 0.0009, 0.7414], ["O", "2i", 0.0147, 0.6611, 0.1011], ["O", "2i", 0.0216, 0.3334, 0.4282], ["O", "2i", 0.478, 0.498, 0.7335], ["O", "2i", 0.4804, 0.8328, 0.4103], ["O", "2i", 0.4911, 0.1737, 0.0857]], "relaxed_in": "r²SCAN+U (U = 1 eV on Np)", "starting_structure": "a calculated one from the Alexandria database"}, "values": {"mean_charges_e": {"Y": 2.28, "Np": 2.65, "O": -1.26}, "charges_of_unlike_sites_e": {"Np1": 2.73, "Np2": 2.57, "O1": -1.29, "O2": -1.26, "O3": -1.2, "O4": -1.25, "O5": -1.22, "O6": -1.36}, "mean_basin_volumes_Å3": {"Y": 12.2, "Np": 14.9, "O": 12.5}}, "ground_state": {"method": "r²SCAN+U", "program": "our DFT code", "energy_above_hull_meV_per_atom": 19, "magnetic_order": "ferromagnetic"}, "notes_on_the_results": {"notes": ["The remaining notes are on the crystal's structure and ground state.", "The crystal's relaxation began in space group P-3m1 with 9 atoms in the primitive cell, and didn't keep that symmetry."]}, "run_times": {"this_property": ["Our DFT code, r²SCAN+U single point with Bader charges (36 atoms, 288 k-points, spin-polarised): 14 min on 32 vCPUs (Intel Xeon)."]}}